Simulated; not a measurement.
{"formula": "Cs5S2I", "space_group": "I4/mcm", "property": "orbital make-up of the electronic states", "method": {"name": "r²SCAN+rVV10, with Löwdin's projections of the states", "program": "our DFT code", "known_error": "In our tests on 61 crystals, our DFT code and VASP agreed within 0.05 eV on a centre and 1 point on a share nine times in ten, but another choice of orbitals often changes a share by 10 to 60% of itself, and typically moves a centre by 0.1 eV, or by 0.3 for an early metal's d and 0.7 for a metal's p."}, "notes": ["Our DFT code projects the states on free atoms' orbitals, made orthogonal by Löwdin's method, and our own script averages over energy, so counts and shares are approximate.", "A shell's centre is the mean energy of the middle 80% of its filled states, over all its element's atoms, and its marks are the means around their 10% and 90% points. Its count includes its share of the bonds, so a formally empty shell has one too.", "Energies are from the valence-band top, and states are counted down to −17 eV. A shell may have gaps between its marks, so its centre is a mean and needn't be a level. Weight in a distant band can pull a mark far out, and the centre too.", "The shares of the highest filled and the lowest empty state are means over any states that are degenerate with them. Those within 0.3 eV can differ, since a flatter band nearby can outweigh that state.", "The empty d shell of Cs isn't projected on, so the other atoms' shares take in part of that weight.", "These states are calculated without spin–orbit coupling, which would split Cs 5p and I 5p.", "The remaining notes are on the crystal's structure and ground state.", "The gap in r²SCAN+rVV10 is typically 20 to 30% too narrow, by our tests."], "caution": "Some of these results are doubtful; see the notes after them.", "structure": {"cell": {"a": 9.521, "c": 15.265}, "sites": [["Cs", "4c", 0, 0, 0], ["Cs", "16l", 0.1446, 0.6446, 0.1292], ["S", "8h", 0.3417, 0.8417, 0], ["I", "4a", 0, 0, 0.25]], "relaxed_in": "r²SCAN+rVV10", "starting_structure": "a calculated one from the Open Quantum Materials Database"}, "values": {"filled_shells": {"Cs 5p": {"electrons_per_atom": 5.9, "centre_eV": -8.59, "lower_mark_eV": -9.1, "upper_mark_eV": -8.1}, "S 3p": {"electrons_per_atom": 5.4, "centre_eV": -0.36, "lower_mark_eV": -0.6, "upper_mark_eV": -0.1}, "I 5p": {"electrons_per_atom": 5.7, "centre_eV": -2.7, "lower_mark_eV": -2.8, "upper_mark_eV": -2.5}}, "shares_within_0.3_eV_of_the_valence_band_top_percent": {"S 3p": 91, "the rest": 9}, "shares_within_0.3_eV_of_the_conduction_band_bottom_percent": {"S 3p": 3, "I 5p": 1, "the rest": 96}, "shares_of_the_highest_filled_state_percent": {"S 3p": 90, "the rest": 10}, "shares_of_the_lowest_empty_state_percent": {"the rest": 100}}, "ground_state": {"method": "r²SCAN+rVV10", "program": "our DFT code", "energy_above_hull_meV_per_atom": 25, "magnetic_order": "none"}, "notes_on_the_results": {"notes": ["The highest energy at which Cs 5p holds most of the states is −8.04 eV, and the next band begins 5.15 eV above that.", "The rest of the states lies in shells that aren't named, such as most elements' outer s, or in no orbital, as between the atoms. At the conduction-band bottom it is so large that the named shells are a poor description. Most metals' empty p shells aren't projected on, so their neighbours' counts and shares take in part of that weight."]}, "run_times": {"this_property": ["Our DFT code, r²SCAN+rVV10 single point with density of states (16 atoms, 4×4×4 k-mesh, 8×8×8 k-mesh for the density of states): 45 s on 16 vCPUs (Intel Xeon)."]}}